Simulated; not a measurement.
{"formula": "Ni5SnS", "space_group": "P4/mmm", "property": "magnetic moments under pressure", "method": {"name": "r²SCAN, from cells of slightly less and more volume with the shape and atoms relaxed, at 0 K", "program": "dft", "known_error": "In our tests of r²SCAN on three strongly magnetic metals, the net moment's fall with pressure was within 12% of the measured one in two of them, but three times too small in YFe₂, and in 29 crystals whose d ln m/d ln V was 1 or more, another meta-GGA found no magnetic order in half, and typically differed by a factor of two in the rest."}, "notes": ["The values leave out spin–orbit coupling."], "caution": "The crystal's structure or ground state is in some doubt; see the notes after the results.", "values": {"log_moment_slope_with_log_volume": 3.5, "hydrostatic_bulk_modulus_GPa": 181}, "structure": {"cell": {"a": 3.681, "c": 6.309}, "sites": [["Ni", "1a", 0, 0, 0], ["Ni", "4i", 0, 0.5, 0.2974], ["Sn", "1c", 0.5, 0.5, 0], ["S", "1b", 0, 0, 0.5]], "relaxed_in": "r²SCAN", "starting_structure": "a calculated one from the Alexandria database"}, "ground_state": {"method": "r²SCAN", "program": "dft", "energy_above_hull_meV_per_atom": 38, "magnetic_order": "ferromagnetic", "kind_of_order_is_decided_in_this_method": false}, "notes_on_the_results": {"notes": ["With 2% less and more volume (steps of 0.02 in ln V), and the shape and atoms relaxed, in the same magnetic order, the pressure changes by +3.80 and −3.45 GPa, which is a bulk modulus of 181 GPa. Each 1% of volume changes a by 0.33% and c by 0.34%.", "The integral of the spin density's size, which is 0.13 μB per atom, changes by −7.40% when squeezed and by +6.59% when stretched, so d ln m/d ln V is 3.50. The net moment changes by −0.046 and +0.038 μB per formula unit.", "The remaining notes are on the crystal's structure and ground state.", "The magnetic order is undecided, since the lowest states are too close to rank with confidence. DFT often gives a metal weak moments that the real one lacks, so this one's may not be real."]}, "run_times": {"this_property": ["r²SCAN relaxation in a fixed cell, 5 runs (7 atoms, 980 k-points, spin-polarised): from 10 s (2 steps) to 15 s (3 steps) on 16 vCPUs (AMD EPYC), summing to 63 s."]}}